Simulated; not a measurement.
{"formula": "ZnInAsTe", "space_group": "R3m", "property": "surface energy and band edges", "of": {"face": "(1 1 -2 0)", "termination": "ZnInAsTe, with ZnInAsTe at 2.15 Å beneath it as cut"}, "method": {"name": "r²SCAN+rVV10 on a slab, with HSE06 for the band edges that are marked so", "program": "dft", "known_error": "In our tests on ten faces, ionisation energies were on average 0.4 eV off in HSE06 and 0.8 in r²SCAN, and up to 1.1 and 1.7 too low (MgO), and seven faces' affinities 0.3 and 0.4 eV off on average, and up to 0.9 and 1.2; the surface energy is untested."}, "notes": ["The cut breaks 3.8 In–As (2.62 Å) and 3.8 Zn–Te (2.65 Å) bonds per nm², for the two new faces together.", "The slab is bare and stoichiometric. A learned potential (PET-OMat) chose its cut and starting positions, from which r²SCAN+rVV10 relaxed it, with its middle held. A reconstruction may have been missed.", "The remaining notes are on the crystal's structure and ground state.", "Without spin–orbit coupling, a narrow gap in r²SCAN+rVV10 of a compound of Sb, Te, Hg or Tl can be too wide as well as too narrow.", "With spin–orbit coupling a gap in r²SCAN+rVV10 is usually too narrow, so it needn't be nearer the real one than the gap without."], "values": {"surface_energy_J_per_m2": 0.58, "ionisation_energy_eV": 5.24, "electron_affinity_eV": 4.58, "ionisation_energy_hse06_eV": 5.43, "electron_affinity_hse06_eV": 4.42, "gap_at_face_eV": 0.66, "tensile_surface_stress_averaged_over_directions_N_per_m": 0.4, "outer_atoms_move_out_from_slab_middle_A": {"As": 0.29, "Zn": -0.48, "In": -0.54, "Te": 0.18}}, "structure": {"cell": {"a": 4.303, "c": 21.095}, "sites": [["Zn", "3a", 0, 0, 0], ["In", "3a", 0, 0, 0.4875], ["As", "3a", 0, 0, 0.1149], ["Te", "3a", 0, 0, 0.6227]], "relaxed_in": "r²SCAN+rVV10", "starting_structure": "a calculated one, made by putting other elements into a structure from the Materials Project or the Crystallography Open Database and relaxing it with the learned potential PET-OMat", "slab": {"atoms": 40, "thickness_A": 21.5, "surface_cell": {"a": 7.45, "b": 7.46, "gamma": 70.5}}}, "ground_state": {"method": "r²SCAN+rVV10", "program": "dft", "energy_above_hull_meV_per_atom": 10, "magnetic_order": "none"}, "notes_on_the_results": {"notes": ["The values leave out spin–orbit coupling, which takes the crystal's gap from 0.66 to 0.47 eV, and can move both band edges."]}, "run_times": {"this_property": ["The learned potential PET-OMat, first guess at the structure, which DFT may not use (4 atoms): 8 s on 4 vCPUs (AMD EPYC).", "The learned potential PET-OMat, screening and relaxations of candidate slabs, 3 runs (at most 128 atoms): from 39 s (1 face) to 2.6 min (12 faces) on 16 vCPUs (Intel Xeon), summing to 4.0 min.", "r²SCAN+rVV10 relaxation in a fixed cell, 2 runs (cell with vacuum): 4 s (28 atoms, 9 k-points, 4 steps) and 7 s (56 atoms, 6 k-points, 6 steps) on one H100 GPU.", "r²SCAN+rVV10 relaxation in a fixed cell, 7 runs (cell with vacuum): from 36 s (16 atoms, 18 k-points, 5 steps) to 3.5 min (80 atoms, 6 k-points, 7 steps) on 16 vCPUs, summing to 10 min.", "r²SCAN+rVV10 single point, 10 runs: from 19 s (4 atoms, 256 k-points) to 3.9 min (8 atoms, 1,209 k-points) on 4 vCPUs, summing to 12 min.", "r²SCAN+rVV10 single point, 14 runs: from 19 s (28 atoms, 8 k-points, cell with vacuum) to 6.0 min (80 atoms, 39 k-points, cell with vacuum) on 16 vCPUs, summing to 26 min.", "r²SCAN+rVV10 single point, 3 runs (cell with vacuum): from 5 s (40 atoms, 21 k-points) to 8 s (80 atoms, 14 k-points) on one H100 GPU, summing to 19 s.", "r²SCAN+rVV10 single point with band energies, 2 runs (cell with vacuum): 84 s (40 atoms, 16 k-points, bands at 20 k-points) and 7.4 min (80 atoms, 14 k-points, bands at 15 k-points) on 16 vCPUs (AMD EPYC).", "r²SCAN+rVV10 single point with band energies (4 atoms, 196 k-points, bands at 1 k-point): 8 s on 4 vCPUs (Intel Xeon 6975P-C).", "r²SCAN+rVV10 single point with band energies (40 atoms, 21 k-points, bands at 21 k-points, cell with vacuum): 6 s on one H100 GPU.", "HSE06 single point with band energies (4 atoms, 196 k-points, bands at 2 k-points): 27 s on 16 vCPUs (Intel Xeon).", "HSE06 single point, 3 runs (cell with vacuum): from 8.9 min (16 atoms, 15 k-points) to 20 min (28 atoms, 8 k-points) on 16 vCPUs (AMD EPYC), summing to 39 min.", "HSE06 single point (56 atoms, 4 k-points, cell with vacuum): 49 min on 32 vCPUs (AMD EPYC).", "Together these used 51 vCPU-hours and 36 s of an H100.", "These runs were for 5 cuts of its faces together."]}}